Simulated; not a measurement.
{"formula": "KCaIrH6", "space_group": "F-43m", "property": "relaxed structure and formation energy", "method": {"name": "r²SCAN", "program": "dft", "known_error": "On compounds other than oxides and halides in our tests, it missed measured formation enthalpies by 0.06 eV per atom and volumes by 1.6% on average. Its competing phases and elements may have used any of our builds. Put on one zero, their energies agreed within 0.13 meV per atom in nine of ten, but about one magnetic run in fifty ended in another state."}, "notes": ["A learned potential took the relaxation's first steps, and DFT finished it. No distortion of lower symmetry was looked for, except any that an order of spins or orbitals brings, so the crystal may be unstable against one.", "The values with spin–orbit coupling rest on a further run, with no atom moved. All the others leave it out.", "The hull is built from a list of measured and predicted phases of these elements, in the same method. Most of those were relaxed by a learned potential and then loosely by DFT, which in a few left the potential's cell as it was.", "In our tests the cohesive energies of 22 transition metals missed by 0.4 eV per atom on average, and a compound carries its elements' errors in proportion.", "The formation energy leaves out zero-point energy, which matters with so much hydrogen.", "The formation energy is relative to bcc K, fcc Ca, fcc Ir and H₂ molecules.", "The gap in r²SCAN is typically 20 to 30% too narrow, by our tests.", "With spin–orbit coupling a gap in r²SCAN is usually too narrow, so it needn't be nearer the real one than the gap without."], "values": {"formation_energy_eV_per_atom": -0.603, "energy_above_hull_meV_per_atom": 54, "cohesive_energy_eV_per_atom": 3.28, "band_gap_eV": 3.61, "gap_is_direct": true, "least_direct_gap_eV": 3.61, "density_g_per_cm3": 4.33, "volume_Å3_per_atom": 11.81, "magnetic_order": "none", "formation_energy_with_spin_orbit_eV_per_atom": -0.601, "band_gap_with_spin_orbit_eV": 3.28, "least_direct_gap_with_spin_orbit_eV": 3.33, "dimensions_of_bonding": 3, "is_polar": false, "nearest_neighbours_Å": {"Ir–H": 1.67, "Ca–H": 2.67, "K–H": 2.67}, "neighbours": {"K": "12 H at 2.67 Å [KH₁₂ cuboctahedron]", "Ca": "12 H at 2.67 Å [CaH₁₂ cuboctahedron]", "Ir": "6 H at 1.67 Å [IrH₆ octahedron]", "H": "1 Ir at 1.67 Å, 2 K at 2.67 Å and 2 Ca at 2.67 Å"}, "shortest_distances_of_other_pairs_Å": {"K–Ir": 3.26, "Ca–Ir": 3.26, "K–Ca": 3.76}, "lowest_mixture_of_other_formulas": [{"formula": "Ca3Ir2H12", "space_group": "P-3m1", "share_of_atoms": 0.63, "formation_energy_eV_per_atom": -0.661, "structure_is_by_analogy": true}, {"formula": "K3IrH6", "space_group": "Fm-3m", "share_of_atoms": 0.37, "formation_energy_eV_per_atom": -0.468, "structure_is_from": "OQMD"}], "energy_above_that_mixture_meV_per_atom": -14}, "structure": {"cell": {"a": 7.52}, "sites": [["K", "4a", 0, 0, 0], ["Ca", "4b", 0.5, 0.5, 0.5], ["Ir", "4c", 0.25, 0.25, 0.25], ["H", "24g", 0.0276, 0.25, 0.25]], "relaxed_in": "r²SCAN", "before_relaxation": {"source": "a calculated one, made by putting other elements into a structure from the Materials Project or the Crystallography Open Database and relaxing it with the learned potential PET-OMat", "space_group": "F-43m", "cell": {"a": 7.582}, "sites": [["K", "4a", 0, 0, 0], ["Ca", "4b", 0.5, 0.5, 0.5], ["Ir", "4c", 0.25, 0.25, 0.25], ["H", "24g", 0.0277, 0.25, 0.25]]}}, "notes_on_the_results": {"notes": ["Through its 12 H, Ca shares faces with 4 Ir, and corners with 12 Ca. Through its 6 H, Ir shares faces with 4 Ca. That count leaves out K.", "The crystal lies 54 meV per atom above another structure of this formula, one from our own calculations in space group P4/nmm. That structure has a formation energy of −0.657 eV per atom and 12.2 Å³ per atom, and is listed with 18 atoms in its primitive cell. On its own mesh of k-points, that structure's gap is 3.8 eV in r²SCAN.", "The relaxed crystal is itself among the listed phases, one built by analogy with a form of NaCaIrH₆.", "No moments survive from a start with parallel spins.", "The band gap is direct, at X."]}, "run_times": {"relaxation_and_ground_state": ["The learned potential PET-MAD, first guess at the structure, which DFT may not use (9 atoms): 12 s on 4 vCPUs (AMD EPYC).", "r²SCAN single point, 3 runs (9 atoms): from 4 s (5×5×5 k-mesh, spin-polarised) to 5 s (4×4×4 k-mesh) on 4 vCPUs (AMD EPYC), summing to 13 s.", "r²SCAN relaxation (9 atoms, 5×5×5 k-mesh, 5 steps): 4 s on 4 vCPUs (AMD EPYC).", "r²SCAN single point with band energies, 2 runs (9 atoms, 5×5×5 k-mesh): 4 s (bands at 4 k-points) and 5 s (bands at 31 k-points) on 4 vCPUs (AMD EPYC).", "r²SCAN+SOC single point with band energies (9 atoms, 4×4×4 k-mesh, bands at 10 k-points): 9 s on 4 vCPUs (AMD EPYC).", "r²SCAN+SOC single point with band energies (9 atoms, 4×4×4 k-mesh, with a search for the band edges over many further k-points): 5 s on 16 vCPUs (AMD EPYC).", "Together these used 4.5 vCPU-minutes."]}}